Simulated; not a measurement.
{"formula": "Ba2Rh3O8", "space_group": "C2/m", "property": "relaxed structure and formation energy", "method": {"name": "r²SCAN", "program": "dft", "known_error": "On oxides and halides in our tests, it missed measured formation enthalpies by 0.07 eV per atom and volumes by 1% on average. Its competing phases and elements may have used any of our builds. Put on one zero, their energies agreed within 0.13 meV per atom in nine of ten, but about one magnetic run in fifty ended in another state."}, "notes": ["A learned potential took the relaxation's first steps, and DFT finished it. No distortion of lower symmetry was looked for, except any that an order of spins or orbitals brings, so the crystal may be unstable against one.", "The hull is built from a list of measured and predicted phases of these elements, in the same method. Most of those were relaxed by a learned potential and then loosely by DFT, which in a few left the potential's cell as it was.", "In our tests the cohesive energies of 22 transition metals missed by 0.4 eV per atom on average, and a compound carries its elements' errors in proportion.", "A label such as Rh1 counts that element's sites, in the structure's order.", "The formation energy is relative to bcc Ba, fcc Rh and O₂ molecules.", "Our list of phases has no other structure of this formula, so none was compared.", "Its gap is called direct or indirect in the zone of the magnetic cell, which is twice as large as the crystal's primitive cell and folds its bands.", "The calculation leaves out spin–orbit coupling, which is strong on Rh, and can change or remove the moments, and with them the order and any gap.", "r²SCAN can choose the wrong magnetic order, or give one to a crystal that really has none."], "caution": "Some of these results are doubtful; see the notes after them.", "values": {"formation_energy_eV_per_atom": -1.615, "energy_above_hull_meV_per_atom": 40, "cohesive_energy_eV_per_atom": 4.93, "band_gap_eV": 0.34, "gap_is_direct": false, "least_direct_gap_eV": 0.43, "density_g_per_cm3": 6.16, "volume_Å3_per_atom": 14.76, "magnetic_order": "antiferromagnetic", "kind_of_order_is_decided_in_this_method": true, "net_moment_μB_per_formula_unit": 0.0, "dimensions_of_bonding": 3, "is_polar": false, "nearest_neighbours_Å": {"Rh–O": 1.97, "Ba–O": 2.53}, "neighbours": {"Ba": "6 O at 2.53 to 2.79 Å [distorted BaO₆ trigonal prism; 1 more O at 3.52 Å]", "Rh1": "6 O (4 at 1.98 and 2 at 2.06 Å) [RhO₆ octahedron, angles 79 to 101°]", "Rh2": "6 O (4 at 1.97 and 2 at 2.09 Å) [RhO₆ octahedron, angles 77 to 102°]", "O1": "3 Rh (1 at 2.06 and 2 at 2.09 Å) and 1 Ba at 2.63 Å", "O2": "2 Rh at 1.97 Å (103° apart) and 1 Ba at 2.53 Å", "O3": "2 Rh at 1.97 and 1.98 Å (105° apart) and 2 Ba at 2.54 and 2.79 Å"}, "shortest_distances_of_other_pairs_Å": {"Rh–Rh": 3.1, "Ba–Rh": 3.62, "Ba–Ba": 3.87}, "lowest_mixture_of_other_formulas": [{"formula": "BaRhO3", "space_group": "Pnma", "share_of_atoms": 0.769, "formation_energy_eV_per_atom": -1.864, "structure_is_from": "our own calculations"}, {"formula": "RhO2", "space_group": "P4_2/mnm", "share_of_atoms": 0.231, "formation_energy_eV_per_atom": -0.956, "structure_is_from": "the Materials Project"}], "energy_above_that_mixture_meV_per_atom": 40}, "structure": {"cell": {"a": 12.076, "b": 6.296, "c": 5.367, "beta": 109.91}, "sites": [["Ba", "4i", 0.2809, 0, 0.8238], ["Rh", "2a", 0, 0, 0], ["Rh", "4h", 0, 0.2542, 0.5], ["O", "4i", 0.0893, 0, 0.4026], ["O", "4i", 0.4019, 0, 0.52], ["O", "8j", 0.0894, 0.2164, 0.8808]], "relaxed_in": "r²SCAN", "before_relaxation": {"source": "a calculated one from the Alexandria database", "space_group": "C2/m", "cell": {"a": 12.169, "b": 6.418, "c": 5.449, "beta": 110.11}, "sites": [["Ba", "4i", 0.2815, 0, 0.8258], ["Rh", "2a", 0, 0, 0], ["Rh", "4h", 0, 0.2543, 0.5], ["O", "4i", 0.0889, 0, 0.4034], ["O", "4i", 0.4026, 0, 0.5221], ["O", "8j", 0.0903, 0.2149, 0.881]]}}, "notes_on_the_results": {"notes": ["Through its 6 O, Ba shares edges with 2 Ba and 3 Rh, and corners with 7 Rh. Through its 6 O, Rh1 shares edges with 2 Ba and 4 Rh, and corners with 6 Ba. Through its 6 O, Rh2 shares edges with 2 Ba and 4 Rh, and corners with 4 Ba.", "The relaxed crystal is itself among the listed phases, one from Alexandria.", "In its magnetic order, a distortion strains the crystal by up to 1.9% and shifts atoms by up to 0.09 Å, which is averaged out in the structure that is given. Before that averaging, Rh2 has 6 O at 1.94 to 2.09 Å.", "Without a U, the gap in r²SCAN of a compound with moments on an open d shell can be several times too narrow."]}, "run_times": {"relaxation_and_ground_state": ["The learned potential PET-MAD, first guess at the structure, which DFT may not use (13 atoms): 15 s on 4 vCPUs (AMD EPYC).", "r²SCAN single point, 3 runs (13 atoms): from 15 s (147 k-points, light settings) to 29 s (48 k-points, spin-polarised) on 4 vCPUs, summing to 62 s.", "r²SCAN single point, 28 runs (spin-polarised): from 6 s (13 atoms, 147 k-points, light settings) to 52 s (13 atoms, 480 k-points) on 16 vCPUs (AMD EPYC), summing to 9.9 min.", "r²SCAN relaxation, 9 runs (spin-polarised): from 21 s (13 atoms, 192 k-points, 6 steps) to 77 s (26 atoms, 120 k-points, 8 steps) on 16 vCPUs (AMD EPYC), summing to 5.6 min.", "r²SCAN single point with band energies, 3 runs (26 atoms, 120 k-points, spin-polarised): from 29 s (bands at 15 k-points) to 58 s (bands at 193 k-points) on 16 vCPUs (AMD EPYC), summing to 2.2 min.", "Together these used 4.8 vCPU-hours."]}}